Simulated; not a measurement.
{"formula": "RbMnF3", "space_group": "Pm-3m", "property": "the electronic and static permittivities, Born charges and optical vibrations at Γ", "method": {"name": "the dielectric response, starting from the crystal as relaxed in r²SCAN", "program": "our DFT code", "run_in": "PBEsol+U", "as_run": ["Perturbation theory here doesn't take r²SCAN with spin, so the crystal was relaxed again in PBEsol+U, with a U of 3.9 eV on Mn. Its cell is then 0.4% larger, and its gap on the k-mesh is 4.22 eV."], "in_general": "Perturbation theory gives the electronic permittivity and Born charges, without dispersion corrections. Where it can't take the ground state's functional, the crystal is relaxed in another. Harmonic vibrations give the ions' part. Against measurements, r²SCAN's electronic permittivity was typically 5% off (HSE06's 2%), at worst 31% high or 66% low, and the top frequency 3%. Across 120 crystals, r²SCAN's static permittivity was typically 4% off below 20, and 21% above. Our DFT code gives the electrons' response and force constants. A repeat uses VASP. Our own scripts take slopes where VASP gives only forces or Berry phases, impose symmetry and sum rules, find the modes, and apply Gonze and Lee's formulas.", "caveats": ["In our tests on other crystals, without a U, PBEsol's electronic permittivity was typically 10% above measurement, and more at narrow gaps."]}, "notes": ["Our DFT code calculated the response to a field and the vibrations at Γ by perturbation theory in PBEsol+U, for the relaxed crystal, in its magnetic order."], "values": {"electronic_permittivity": 2.45, "static_permittivity": 9.3, "refractive_index": 1.565, "birefringence": 0, "lowest_optical_vibration_at_Γ_in_cm⁻¹": 96, "highest_vibration_at_Γ_without_the_longitudinal_shift_in_cm⁻¹": 374, "highest_vibration_at_Γ_with_the_longitudinal_shift_in_cm⁻¹": 456}, "structure": {"cell": {"a": 4.234}, "sites": [["Rb", "1a", 0, 0, 0], ["Mn", "1b", 0.5, 0.5, 0.5], ["F", "3c", 0, 0.5, 0.5]], "relaxed_in": "r²SCAN", "starting_structure": "a calculated one from the Materials Project"}, "notes_on_the_results": {"notes": ["Perturbation theory here doesn't take r²SCAN with spin, so the crystal was relaxed again in PBEsol+U, with a U of 3.9 eV on Mn. Its cell is then 0.4% larger, and its gap on the k-mesh is 4.22 eV. In our tests on other crystals, without a U, PBEsol's electronic permittivity was typically 10% above measurement, and more at narrow gaps.", "Electronic permittivity ε∞, with the ions held: 2.45. Well below the gap and above the vibrations, the mean gives a refractive index of 1.565.", "Born charges in e, as means over directions: Rb +1.26, Mn +2.37, F −1.21 (principal values −1.77, −0.93 and −0.93).", "Static permittivity, with the ions free and the cell held: 9.28. Of the 6.83 that the ions add to the mean, 3.00 comes from the vibration at 177 cm⁻¹ (kinetic energy 60% F and 40% Mn), 2.96 from that at 96 cm⁻¹ (56% Rb, 26% F and 18% Mn) and 0.87 from that at 374 cm⁻¹ (85% F and 15% Mn). The polar vibrations' mean frequency, weighted by what each adds and taken over inverse squares, is 127 cm⁻¹.", "Optical vibrations at Γ, without the longitudinal shift, in cm⁻¹: 96* (×3), 133 (×3), 177* (×3), 374* (×3). Those marked * are infrared-active. The lowest one's kinetic energy is 56% Rb, 26% F and 18% Mn, and the highest one's 85% F and 15% Mn. With the field that a long polar wave brings, the highest frequency in any direction is 456 cm⁻¹, and that vibration's kinetic energy is 75% F and 24% Mn."]}, "run_times": {"this_calculation": ["Our DFT code, PBEsol+U single point, 2 runs (10 atoms, spin-polarised): 4 s (4×4×4 k-mesh) and 8 s (7×7×7 k-mesh) on 4 vCPUs (AMD EPYC).", "Our DFT code, PBEsol+U relaxation (10 atoms, 4×4×4 k-mesh, spin-polarised, 4 steps): 9 s on 4 vCPUs (AMD EPYC).", "Our DFT code, PBEsol+U single point with band energies, 2 runs (10 atoms, 7×7×7 k-mesh, spin-polarised): 14 s (bands at 33 k-points) and 16 s (bands at 12 k-points) on 4 vCPUs (Intel Xeon).", "Our DFT code, PBEsol+U DFPT Γ-point phonons, permittivity and Born charges with their ground state (10 atoms, 4×4×4 k-mesh, spin-polarised): 2.5 min on 4 vCPUs (Intel Xeon).", "Together these used 13 vCPU-minutes."]}}